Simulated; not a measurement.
{"film": "CoSi", "face": "CoSi(100)", "precursor": "CoCp2", "co_reactants": ["SiH3CH3"], "abbreviations": {"CpH": "cyclopentadiene, C5H6", "Cp": "cyclopentadienyl, C5H5"}, "about": "A calculated cycle of thermal atomic layer deposition (ALD), in growth on one face of the film itself, so it says nothing of nucleation on another material. Its values are calculated, and use a measurement only where they say so. The precursor and the process may never have been tried, and volatility wasn't calculated. * marks an adsorbed species, (g) a gas and (s) a solid. Formulas show which atoms are joined, and no multiple bonds.", "caveat": "In rev-vdW-DF2's tests of this slab with Cl, CO and an adatom, a finer k-mesh than the energies' moved an energy of adsorption by up to 0.008 eV (0.5%), a wider cell (where the site was the same) by 0.005 eV (0.3%), and more held layers by 0.01 eV (0.7%), where the percentages are of those energies' mean size. The clean slab has no moment in rev-vdW-DF2, but r²SCAN+rVV10 has a magnetic state that is 20 meV an atom lower, which isn't used.", "series": ["Thermal ALD on CoSi(100) with SiH3CH3, in which the metal's precursor changes", "Thermal ALD on CoSi(100) from CoCp2, in which the co-reactant changes", "Thermal ALD from CoCp2 and SiH3CH3, in which the film or its face changes"], "conditions": "CoCp2 at 10 Pa for 2 s, then SiH3CH3 at 100 Pa for 10 s, each followed by 5 s in vacuum.", "method": {"slab": "The slab was cut from the crystal at rev-vdW-DF2's lattice (a = 4.419 Å), and is 7.5 Å thick, with its lowest 50% of atoms held and Co and Si outermost. In rev-vdW-DF2 it had the lowest surface energy, by only 1 to 3%, of 29 endings of 6 low-index faces that aren't polar, each in its smallest cell, at chemical potentials midway between those of the film's equilibria with its two neighbouring solids.", "dft": "Plane-wave PAW DFT in our DFT code. Each adsorbed fragment and each step was calculated alone on a slab about 11 to 14 Å wide. Learned potentials proposed poses and paths, and rev-vdW-DF2 gave the structures and the adsorbates' harmonic vibrations. r²SCAN+rVV10, optB88-vdW and RPBE are single points on those. optB88-vdW is close kin to rev-vdW-DF2, so their agreement shows little. RPBE has no dispersion, and can leave a molecule unbound on those structures, which acts as a false barrier to its landing, so its kinetics means little for bulky precursors. r²SCAN+rVV10 would make this slab a magnet, so for states with a moment it ran without spin, and rev-vdW-DF2's change with spin was added. ", "network": "The steps were listed by rule: the loss of each ligand, the scissions of small fragments, chosen transfers of H and of ligands, and the ways to volatile products. A step outside that list may be faster. A metal complex or silane that any of our cycles doses is taken only in the pose in which it lands, even where a step makes it on the face. Some have a form that is lower by 0.2 to about 2 eV, so such a step can be far too slow. A larger ligand breaks down only by the one or two routes that a rough search with the learned potential PET-MAD found easiest, and takes H in one order. That choice matters: for one Ru precursor, adding other cycles' carbon fragments cut the growth 7 to 600 times, and the precursor's own deposition thousands of times.", "rates": "Harmonic transition-state theory, on the adsorbates' own modes less a saddle's lowest, with those under 50 cm⁻¹ raised to that, and ideal gases with their full entropy. There's no tunnelling, and equivalent paths count once. Diffusion and a molecule's landing in its adsorbed state are assumed to have no barrier. An atom joins or leaves a solid, with no barrier, as a bare adatom. On a flat face a lone one usually lies well above the solid, so the last ligand may leave more easily at a real step or island. A metal atom can also do so with one of the face's O, as at a kink, and in a further run with one halogen. Either can give etching, which may or may not be real. Where DFT's layers of a compound film's own elements, or of Al or Zn, gather into islands, atoms also pass straight between those and the solids, which can speed etching as well as growth, though a step's values are a lone adatom's. Other atoms first have to leave theirs.", "simulation": "Our own mean-field rate equations, with 15 sites a nm² and nothing fitted to measurements, ran from the clean face for up to 100 cycles. Residues can go on building up for thousands, so even a growth that isn't marked as still changing may later fall, or stop. By-products never return, one with a metal, Si or B but no C or H leaves no faster than its vapour pressure in that functional allows (where it isn't also a reactant, and the calculated solids and 100 Pa of O2 can make it up; RPBE's is often many powers of ten above the others', and can give false etching), and the face keeps its structure. In a cycle, residues stay on top and block the face, and a solid that their chemical potentials favour is only noted. The precursor was also run by itself, on the steps that all its cycles on this face share, and once more with its metal's carbides, nitrides, oxides and phosphides free to grow and one atomic layer of the film within reach. Any carbon of its own can also become graphite, with no barrier, in a third such run, and in no other. In those three its own O, and its N except on a nitride, are crowded as its other fragments are. No other solid has a surface of its own, so the model can miss the growth of an oxide that ends a real window. The cycles ended sooner only where they repeated exactly, or were very slow to integrate. Any others are marked as still changing if their deposit varied by over 5% plus 0.005 atoms a nm² in the last 30, unless they swing. A swing's mean can depend on the time steps. The metal and each calculated compound of the film's two elements can grow, with no barrier to nucleation or to mixing, though a bare metal atom reaches a compound only through its pure solid, and one atomic layer of the earlier film can react in each cycle, or in the whole of a reactant's run by itself. Many windows rest on that depth. Si or B that nothing takes up stays adsorbed, so its dose limits itself by assumption. Bare foreign adatoms that are under 1e-20 a site name no solid, unless the face also holds islands of them, or bare carbon chains.", "crowding": "A fragment's binding weakens as in DFT's layers of it, or of one with the same two or more atoms other than H, and steeply beyond the densest, which a small cell can make too sharp for a large ligand. Any other, and NH3, is raised by the layer's spreading pressure times its van der Waals footprint, and if it's volatile by at most its binding. Any attraction in DFT's layers is left out, unless single atoms gather into islands. A gas with a calculated vapour pressure counts as volatile above 1e-4 Pa, a sharp switch that can itself start or stop the growth. Only this cycle's own layers lend their curves, so another cycle on this face may crowd the same fragment differently. A molecule that may lie on top of the layer takes almost no room, so one that evaporates slowly can pile up past a layer. A metal complex's saddle is raised as its reactants are, and any other by the mean of its two sides. There are no hydrogen bonds between unlike species, so NH3 and H2O are hindered too much. In 5678 of our rev-vdW-DF2 calculations of a fragment or a saddle in a layer of another, made after this rule was chosen, the mean rise was 0.52 eV, and 0.80 eV by this rule, whose mean error was 0.50 eV (77% of the rises' mean size). 40% of those layers were of O, CO, Cl or F, and 75% on pure metals. A full layer can jam, since a step's products need their whole size in it, which can give a false lack of growth. Growth can be very sensitive to those sizes: making one residue 7% smaller cut one cycle's a hundredfold, and giving fragments that differ only in H their own sizes, in place of one, moved some onsets by over 200 K, in several functionals alike. The model also assumes that H crowds only H, that bare metal atoms crowd only each other, that a co-reactant's own O, N, halogen, Si, B, Al or Zn species crowd only each other (but for O beside a halide or oxide precursor), and that all the rest crowd each other. In DFT's layers those groups do crowd each other. The assumption stands in for a real layer's defects and for reactions on top of it, so the groups' amounts can add up to more than a real face holds. One further run has a single group. Where a layer was calculated in two cells, and its lone fragment binds more strongly in the wider one than in the narrower, that gain is left out, as is any smaller repulsion."}, "checks_against_measurements": ["This model missed our pass mark against published processes (70% of each outcome right, and temperatures within 50 K, better than guessing their median and 75% in order). So did an earlier version, whose cases guided its changes. It ran at its own doses, on flat faces, and is fitted to no case, but wasn't built blind to any. Growth counted, self-limited or not, at any temperature that the paper tried, unless one foreign solid stayed favoured. The figures are rev-vdW-DF2's. Its new cases are too few for a pass. Of 6 processes that grew the metal, it grew it in 3, but all of those are just old cases with one more dose. In 6 that grew an oxide or a nitride, it grew no metal, but nothing else either. For 7 precursors, its temperatures of decomposition were a mean 219 K from the published ones (42% of the absolute temperature; +162 K with its sign), or 120 K (23%; +40 K) if their carbon can become graphite, against 85 K for guessing their median. Many of the published ones are only upper bounds, and one is disputed. On the old cases, which are no test of the changes, it grew the metal in 19 of the 24 that did (RPBE in 4, and rev-vdW-DF2 in 2 if every adsorbate crowds every other), and wrongly in 3 of the 11 that didn't. It was off by 78 K (16%; +58 K) in 18 lowest reported temperatures of growth, against 47 K for guessing, and by 267 K (50%; +255 K) in 8 of decomposition, or 126 K (24%; +37 K) with graphite, against 86 K. Temperatures outside 50 to 650 °C count as those ends, and without graphite 9 of the 15 precursors didn't decompose below 650 °C. Most of the processes that grew the metal burn the ligands of Ru, Rh or Ir, and none confirms the model's growth from a chloride, or of a silicide or an aluminide.", "Against the tabulated enthalpies of 26 whole reactions of 12 precursors (halides, carbonyls and RuO₄), for each molecule of precursor, the mean absolute error was 1.57 eV (47% of the mean size) in rev-vdW-DF2, 1.59 (47%) in r²SCAN+rVV10, 1.94 (57%) in optB88-vdW and 1.76 (52%) in RPBE. Every one was too far uphill in every method, so the methods' spread doesn't show this error. VASP repeated three of them in all but RPBE, and was a further 0.05 to 0.36 eV uphill (2% to 13% of the error). In rev-vdW-DF2, 93 differences between them of over 0.3 eV (5.1 on average) were 15% off, and 95% had the right sign. So rev-vdW-DF2 missed our pass mark (0.5 eV and 15%). For 3 that burn two precursors' ligands, the mean absolute error was 5.53 eV (8.9% of the mean size) in rev-vdW-DF2, 4.46 (7.1%) in r²SCAN+rVV10, 5.67 (9.1%) in optB88-vdW and 4.88 (7.8%) in RPBE. So rev-vdW-DF2 missed our pass mark (the same).", "Against 15 barriers of small molecules on Ru, Rh, Ir and NiAl, derived from measurements (three are those of functionals that match molecular beams, one of them RPBE), the mean absolute error was 0.41 eV (46% of the mean size) in rev-vdW-DF2, 0.50 (55%) in r²SCAN+rVV10, 0.35 (39%) in optB88-vdW and 0.16 (18%) in RPBE. On average rev-vdW-DF2 put the 7 from the gas 0.56 eV (77%) too low, the 5 splittings on the surface 0.29 eV (31%) too low and the 3 recombinations 0.28 eV (22%) too high. In rev-vdW-DF2, 29 differences between them of over 0.2 eV (0.87 on average) were 58% off, and 86% had the right sign. So rev-vdW-DF2 missed our pass mark (0.2 eV and 25%, with differences under 50% off and 85% right in sign). RPBE met it. Trends between faces are barely tested. No measured case had a halogen, a precursor or a large ligand, or was on Mo or a silicide.", "Against 9 binding energies of H, O and small molecules on Ru, Rh and Ir, derived from measurements, the mean absolute error was 0.33 eV (29% of the mean size) in rev-vdW-DF2, 0.49 (43%) in r²SCAN+rVV10, 0.33 (29%) in optB88-vdW and 0.29 (25%) in RPBE. In rev-vdW-DF2, all of them were too strong. RPBE's error is mostly that of NH₃ and two alkanes, which it binds too weakly or not at all. In rev-vdW-DF2, 7 differences between them of over 0.2 eV (0.61 on average) were 25% off, and 100% had the right sign. So rev-vdW-DF2 missed our pass mark (0.2 eV and 25%, with differences under 50% off and 85% right in sign). Trends between faces are barely tested. No measured case had a halogen, a precursor or a large ligand, or was on Mo or a compound."], "this_network": {"fragments": 61, "steps": {"with a saddle": 78, "with no saddle on their lowest proposed path": 1, "with an estimated top": 2}, "layers": 12}, "how_steps_are_given": "Each functional's list is the reaction energy and the barrier (electronic, in eV), and log10 of the rate constant per second at 200, 300 and 400 °C. All are for the bare face, and count from reactants that lie apart, so crowding changes them. A rate is the constant times each reactant's coverage, and a landing's is for one site at its dose's pressure. The bonds and the prefactor are rev-vdW-DF2's, and the prefactor goes with the electronic barrier at 300 °C. The lists of fastest steps rank only scissions, chosen transfers and desorption, and not additions or most other reverse steps, which may be faster.", "cycle": {"simulation": "rev-vdW-DF2's at 450 °C", "outcome": "self-limited growth, off the film's composition, with solid C favoured", "its last cycle's balance for each Co atom, to two figures, without traces but with side reactions, which an endless supply of gas can make huge": "CoCp2(g) + 2 SiH3CH3(g) → CoSi2(s) + 6 C2H2(g) + 5 H2(g)", "route": "One closed route along that cycle's net flows, for one unit of CoSi2. Others run beside it, so its net reaction needn't be the balance.", "net": {"reaction": "CoCp2(g) + 2 SiH3CH3(g) → CoSi2(s) + 6 C2H2(g) + 5 H2(g)", "electronic energy, and free energy at 200, 300 and 400 °C with each gas at 1 bar, in eV": {"rev-vdW-DF2": [12.37, 6.13, 5.03, 3.9], "r²SCAN+rVV10": [13.52, 7.28, 6.17, 5.05], "optB88-vdW": [12.28, 6.04, 4.94, 3.81], "RPBE": [11.76, 5.52, 4.42, 3.29]}, "agreement": "The functionals agree on the sign at 300 °C, where they differ by up to 1.75 eV, or 34% of its mean size.", "by_other_methods": {"about": "Enthalpy at 298 K, partly from measurement. The gases and the solid's free atoms are in each method, in Gaussians, with rev-vdW-DF2's vibrations. The atoms condense by their elements' measured enthalpies of sublimation (CRC Handbook, 2000), and a compound forms from its elements in rev-vdW-DF2. It has no spin–orbit coupling, whose lowering of a heavy atom would put deposition further downhill. No rate or simulation uses it. Against the tabulated enthalpies of 12 reductions of gaseous halides and oxides by H₂, the mean absolute error was 0.46 eV (20% of the mean size) in ωB97M-V, 0.55 (23%) in ωB97M(2) and 0.35 (15%) in CCSD(T). So ωB97M-V missed our pass mark (0.5 eV and 15%). On the 26 reactions by which the slabs' methods were checked, the mean absolute error was 0.72 eV (21% of the mean size) in ωB97M-V, 0.85 (25%) in ωB97M(2) and 0.32 (9.4%) in CCSD(T). On the 3 that burn ligands, the mean absolute error was 1.68 eV (2.7% of the mean size) in ωB97M-V, 1.68 (2.7%) in ωB97M(2) and 0.32 (2.1%) in CCSD(T) (on the 1 that gave a value). No scored case had Rh or Ir. The double hybrid ωB97M(2) can break down on Ni and Co complexes: it gives 4.0 eV for Ni(CO)4 → Ni + 4 CO, over twice CCSD(T)'s 1.9. No scored case had Co.", "enthalpy_at_25_°C_eV": {"ωB97M-V": 10.77, "ωB97M(2)": 12.2}}}, "doses": [{"dose": "CoCp2", "sum": "CoCp2(g) + 2 Si* → CoSi2(s) + 2 C2H2(g) + 2 CHCHC* + H2(g)", "steps": [{"step": "CoCp2(g) → CoCp2*", "rev-vdW-DF2": [-1.41, 0.0, 3.8, 3.7, 3.7], "r²SCAN+rVV10": [-1.33, 0.0, 3.8, 3.7, 3.7], "optB88-vdW": [-1.4, 0.0, 3.8, 3.7, 3.7], "RPBE": [-0.28, 0.0, 0.6, 0.4, 0.2]}, {"step": "CoCp2* → Co(cyclo[CCHCHCHCH])(Cp)* + H*", "rev-vdW-DF2": [-1.28, 0.2, 11.4, 11.6, 11.7], "r²SCAN+rVV10": [-1.45, 0.09, 12.6, 12.6, 12.6], "optB88-vdW": [-1.04, 0.24, 11.0, 11.2, 11.4], "RPBE": [-0.05, 0.39, 9.4, 9.9, 10.3], "bonds_at_the_saddle": "C–H 1.55 Å", "log10_prefactor": 13.3}, {"step": "Co(cyclo[CCHCHCHCH])(Cp)* → Co(Cp)* + cyclo[CCHCHCHCH]*", "rev-vdW-DF2": [-0.3, 0.86, 4.2, 5.8, 6.9], "r²SCAN+rVV10": [-0.34, 0.98, 2.9, 4.7, 6.0], "optB88-vdW": [-0.43, 0.73, 5.5, 6.9, 7.9], "RPBE": [-0.71, 0.45, 8.4, 9.3, 9.9], "bonds_at_the_saddle": "Co–C 2.55 Å", "log10_prefactor": 13.3}, {"step": "Co(Cp)* → Co(cyclo[CCHCHCHCH])* + H*", "rev-vdW-DF2": [0.63, 0.87, 4.4, 5.8, 6.8], "r²SCAN+rVV10": [0.63, 0.87, 4.5, 5.9, 6.9], "optB88-vdW": [0.67, 0.96, 3.6, 5.1, 6.2], "RPBE": [0.76, 1.04, 2.7, 4.4, 5.6], "bonds_at_the_saddle": "C–H 1.75 Å", "log10_prefactor": 13.5}, {"step": "Co(cyclo[CCHCHCHCH])* → Co* + cyclo[CCHCHCHCH]*", "note": "Its lowest proposed path had no saddle. Any further barrier is the height of a pose on that path over the lowest one.", "rev-vdW-DF2": [1.32, 2.02, -6.6, -2.8, -0.1], "r²SCAN+rVV10": [1.53, 2.31, -9.6, -5.3, -2.3], "optB88-vdW": [1.29, 1.92, -5.5, -1.9, 0.6], "RPBE": [1.28, 1.76, -3.8, -0.5, 1.9], "log10_prefactor": 15.0}, {"step": "cyclo[CCHCHCHCH]* → cyclo[CCCHCHCH]* + H*", "times": "2", "rev-vdW-DF2": [0.58, 0.73, 7.0, 8.0, 8.8], "r²SCAN+rVV10": [0.56, 0.69, 7.5, 8.4, 9.1], "optB88-vdW": [0.7, 0.89, 5.3, 6.6, 7.6], "RPBE": [0.79, 1.02, 3.9, 5.5, 6.6], "bonds_at_the_saddle": "C–H 1.80 Å", "log10_prefactor": 14.5}, {"step": "cyclo[CCCHCHCH]* → CHCHCCCH*", "times": "2", "rev-vdW-DF2": [0.08, 1.25, 0.6, 2.8, 4.4], "r²SCAN+rVV10": [0.0, 1.3, 0.1, 2.4, 4.0], "optB88-vdW": [0.1, 1.31, 0.0, 2.4, 4.0], "RPBE": [0.04, 1.34, -0.3, 2.1, 3.8], "bonds_at_the_saddle": "C–C 2.25 Å", "log10_prefactor": 13.9}, {"step": "CHCHCCCH* → CHCHC* + CHC*", "times": "2", "rev-vdW-DF2": [0.75, 1.19, 1.1, 3.3, 4.8], "r²SCAN+rVV10": [0.73, 1.21, 0.9, 3.1, 4.7], "optB88-vdW": [0.63, 1.11, 2.0, 4.0, 5.4], "RPBE": [0.61, 1.19, 1.1, 3.3, 4.8], "bonds_at_the_saddle": "C–C 2.17 Å", "log10_prefactor": 13.8}, {"step": "CHC* + H* → C2H2*", "times": "2", "rev-vdW-DF2": [-0.6, 0.18, 10.6, 10.9, 11.1], "r²SCAN+rVV10": [-0.57, 0.17, 10.8, 11.1, 11.3], "optB88-vdW": [-0.53, 0.3, 9.3, 9.9, 10.3], "RPBE": [-0.45, 0.52, 7.1, 8.0, 8.7], "bonds_at_the_saddle": "C–H 1.78 Å", "log10_prefactor": 12.5}, {"step": "C2H2* → C2H2(g)", "times": "2", "rev-vdW-DF2": [2.07, 2.07, -4.1, -0.4, 2.2], "r²SCAN+rVV10": [2.26, 2.26, -6.2, -2.1, 0.7], "optB88-vdW": [1.93, 1.93, -2.7, 0.8, 3.2], "RPBE": [1.34, 1.34, 3.7, 6.0, 7.7], "log10_prefactor": 17.8}, {"step": "2 H* → H2*", "rev-vdW-DF2": [-0.21, 0.22, 11.6, 12.0, 12.3], "r²SCAN+rVV10": [-0.26, 0.16, 12.2, 12.5, 12.7], "optB88-vdW": [-0.2, 0.26, 11.1, 11.6, 11.9], "RPBE": [-0.21, 0.26, 11.1, 11.6, 11.9], "bonds_at_the_saddle": "H–H 1.97 Å", "log10_prefactor": 13.9}, {"step": "H2* → H2(g)", "rev-vdW-DF2": [0.66, 0.66, 8.5, 9.6, 10.3], "r²SCAN+rVV10": [0.83, 0.83, 6.6, 8.0, 9.0], "optB88-vdW": [0.59, 0.59, 9.2, 10.2, 10.8], "RPBE": [0.44, 0.44, 10.8, 11.5, 11.9], "log10_prefactor": 15.3}, {"step": "Co* → Co(s)", "note": "r²SCAN+rVV10's energy is left out, since the adatom's borrowed change with spin wouldn't cancel against the solid's own. That functional's simulation still uses it.", "reaction_energy_eV": {"rev-vdW-DF2": -1.12, "optB88-vdW": -1.08, "RPBE": -0.96}}, {"step": "1/2 Co(s) + Si* → 1/2 CoSi2(s)", "times": "2", "reaction_energy_eV": {"rev-vdW-DF2": -0.59, "r²SCAN+rVV10": -0.55, "optB88-vdW": -0.58, "RPBE": -0.57}}]}, {"dose": "SiH3CH3", "sum": "2 SiH3CH3(g) + 2 CHCHC* → 4 C2H2(g) + 4 H2(g) + 2 Si*", "steps": [{"step": "SiH3CH3(g) → SiH3CH3*", "times": "2", "rev-vdW-DF2": [-1.22, 0.0, 5.1, 5.0, 5.0], "r²SCAN+rVV10": [-1.47, 0.0, 5.1, 5.0, 5.0], "optB88-vdW": [-1.11, 0.0, 5.1, 5.0, 5.0], "RPBE": [-0.52, 0.0, 5.1, 5.0, 5.0]}, {"step": "CHCHC* → CHC* + CH*", "times": "2", "rev-vdW-DF2": [0.82, 1.8, -5.2, -1.9, 0.4], "r²SCAN+rVV10": [0.73, 1.83, -5.5, -2.2, 0.2], "optB88-vdW": [0.71, 1.74, -4.5, -1.4, 0.9], "RPBE": [0.78, 1.8, -5.1, -1.9, 0.4], "bonds_at_the_saddle": "C–C 1.90 Å", "log10_prefactor": 13.9}, {"step": "SiH3CH3* → SiH2CH3* + H*, with no saddle by assumption", "times": "2", "note": "Many starts of SiH3CH3* fell apart as they relaxed on the learned potential PET-MAD, so the simulation lets it split and rejoin with no saddle, beside any path that has one. DFT didn't test that.", "reaction_energy_eV": {"rev-vdW-DF2": -0.27, "r²SCAN+rVV10": -0.32, "optB88-vdW": -0.18, "RPBE": -0.16}}, {"step": "SiH2CH3* → SiHCH3* + H*", "times": "2", "rev-vdW-DF2": [-0.05, 0.13, 12.2, 12.4, 12.5], "r²SCAN+rVV10": [-0.12, 0.08, 12.7, 12.8, 12.8], "optB88-vdW": [0.0, 0.18, 11.7, 11.9, 12.1], "RPBE": [-0.06, 0.09, 12.6, 12.7, 12.8], "bonds_at_the_saddle": "Si–H 2.21 Å", "log10_prefactor": 13.5}, {"step": "SiHCH3* → SiCH3* + H*", "times": "2", "rev-vdW-DF2": [0.29, 0.29, 10.3, 10.9, 11.4], "r²SCAN+rVV10": [0.37, 0.37, 9.5, 10.2, 10.8], "optB88-vdW": [0.29, 0.29, 10.4, 11.0, 11.4], "RPBE": [0.28, 0.28, 10.5, 11.1, 11.5], "bonds_at_the_saddle": "Si–H 2.55 Å", "log10_prefactor": 13.5}, {"step": "SiCH3* → CH3* + Si*", "times": "2", "rev-vdW-DF2": [0.19, 0.9, 3.4, 5.0, 6.1], "r²SCAN+rVV10": [0.23, 1.08, 1.5, 3.4, 4.8], "optB88-vdW": [0.2, 0.88, 3.6, 5.2, 6.3], "RPBE": [0.33, 1.01, 2.2, 4.1, 5.3], "bonds_at_the_saddle": "C–Si 2.40 Å", "log10_prefactor": 13.0}, {"step": "CH3* → CH2* + H*", "times": "2", "rev-vdW-DF2": [0.46, 0.5, 8.5, 9.3, 9.9], "r²SCAN+rVV10": [0.53, 0.57, 7.9, 8.8, 9.4], "optB88-vdW": [0.46, 0.53, 8.2, 9.1, 9.7], "RPBE": [0.51, 0.57, 7.9, 8.8, 9.4], "bonds_at_the_saddle": "C–H 1.79 Å", "log10_prefactor": 13.8}, {"step": "CH2* → CH* + H*", "times": "2", "rev-vdW-DF2": [0.2, 0.61, 7.7, 8.6, 9.3], "r²SCAN+rVV10": [0.07, 0.6, 7.8, 8.7, 9.4], "optB88-vdW": [0.24, 0.69, 6.8, 7.9, 8.7], "RPBE": [0.38, 0.79, 5.8, 7.1, 8.0], "bonds_at_the_saddle": "C–H 1.73 Å", "log10_prefactor": 14.0}, {"step": "CH* → C* + H*", "times": "2", "rev-vdW-DF2": [1.08, 1.85, -4.7, -1.5, 0.7], "r²SCAN+rVV10": [1.25, 2.02, -6.4, -2.9, -0.5], "optB88-vdW": [1.06, 1.87, -4.9, -1.7, 0.6], "RPBE": [1.26, 1.9, -5.2, -1.9, 0.4], "bonds_at_the_saddle": "C–H 1.77 Å", "log10_prefactor": 14.8}, {"step": "CH* + C* → CHC*", "times": "2", "rev-vdW-DF2": [-0.55, 0.92, 3.7, 5.4, 6.6], "r²SCAN+rVV10": [-0.52, 0.98, 3.1, 4.9, 6.1], "optB88-vdW": [-0.56, 0.99, 3.0, 4.8, 6.0], "RPBE": [-1.03, 0.75, 5.5, 6.9, 7.8], "bonds_at_the_saddle": "C–C 2.17 Å", "log10_prefactor": 13.5}, {"step": "CHC* + H* → C2H2*", "times": "4", "values": "as above"}, {"step": "C2H2* → C2H2(g)", "times": "4", "values": "as above"}, {"step": "2 H* → H2*", "times": "4", "values": "as above"}, {"step": "H2* → H2(g)", "times": "4", "values": "as above"}]}]}, "competing_reactions": {"fastest_steps_of_each_reactant_and_ligand": {"CoCp2*": [{"step": "CoCp2* → Co(cyclo[CCHCHCHCH])(Cp)* + H*", "values": "as above"}, {"step": "CoCp2* → CoCp2(g)", "rev-vdW-DF2": [1.41, 1.41, 4.1, 6.5, 8.2], "r²SCAN+rVV10": [1.33, 1.33, 4.9, 7.2, 8.7], "optB88-vdW": [1.4, 1.4, 4.2, 6.5, 8.2], "RPBE": [0.28, 0.28, 13.0, 13.1, 13.1], "log10_prefactor": 18.9}, {"step": "CoCp2* → Co(Cp)* + (Cp)*", "note": "Its top isn't a converged saddle, but is held where a learned potential's was.", "rev-vdW-DF2": [-1.9, 1.27, 0.0, 2.3, 3.9], "r²SCAN+rVV10": [-2.03, 1.4, -1.3, 1.2, 3.0], "optB88-vdW": [-1.87, 1.21, 0.8, 2.9, 4.4], "RPBE": [-1.21, 1.55, -2.9, -0.1, 1.9], "log10_prefactor": 13.5}], "SiH3CH3*": [{"step": "SiH3CH3* → SiH2CH3* + H*, with no saddle by assumption", "values": "as above"}, {"step": "SiH3CH3* → SiH2CH3* + H*", "rev-vdW-DF2": [-0.27, 0.2, 11.6, 11.9, 12.1], "r²SCAN+rVV10": [-0.32, 0.23, 11.3, 11.7, 12.0], "optB88-vdW": [-0.18, 0.23, 11.3, 11.6, 11.9], "RPBE": [-0.16, 0.22, 11.3, 11.7, 12.0], "bonds_at_the_saddle": "Si–H 2.55 Å", "log10_prefactor": 13.7}, {"step": "SiH3CH3* → SiH3CH3(g)", "rev-vdW-DF2": [1.22, 1.22, 3.9, 6.0, 7.5], "r²SCAN+rVV10": [1.47, 1.47, 1.2, 3.8, 5.6], "optB88-vdW": [1.11, 1.11, 5.0, 7.0, 8.3], "RPBE": [0.52, 0.52, 11.3, 12.2, 12.7], "log10_prefactor": 16.7}], "(Cp)*": [{"step": "(Cp)* → cyclo[CCHCHCHCH]* + H*", "rev-vdW-DF2": [0.32, 1.12, 2.5, 4.3, 5.6], "r²SCAN+rVV10": [0.24, 1.03, 3.4, 5.1, 6.2], "optB88-vdW": [0.4, 1.32, 0.3, 2.5, 4.0], "RPBE": [0.44, 1.47, -1.2, 1.2, 3.0], "bonds_at_the_saddle": "C–H 1.81 Å", "log10_prefactor": 14.1}, {"step": "(Cp)* → CHCHCHCHCH*", "rev-vdW-DF2": [0.24, 1.07, 2.2, 4.1, 5.4], "r²SCAN+rVV10": [0.14, 1.08, 2.1, 4.0, 5.4], "optB88-vdW": [0.25, 1.09, 2.0, 3.9, 5.3], "RPBE": [0.38, 1.15, 1.4, 3.4, 4.8], "bonds_at_the_saddle": "C–C 2.30 Å", "log10_prefactor": 13.5}]}, "the_precursor_alone": {"about": "One dose and purge of the precursor on the clean face at 400 °C, in rev-vdW-DF2's simulation.", "gases_given_off_less_taken_up_per_nm2": {"H2(g)": 4.0, "CoCp2(g)": -1.8, "C2H2(g)": 1.1}, "left_on_each_nm2": {"CHCHC*": 2.5, "C2*": 1.8, "cyclo[CCCHCHCH]*": 0.45, "CHCHCCCH*": 0.39, "CHCHCHC*": 0.16}, "one_of_its_routes": "CoSi(s) + CoCp2(g) → Co2Si(s) + 2 cyclo[CCCHCHCH]* + 2 H2(g)", "steps": [{"step": "CoCp2(g) → CoCp2*", "values": "as above"}, {"step": "CoCp2* → Co(cyclo[CCHCHCHCH])(Cp)* + H*", "values": "as above"}, {"step": "Co(cyclo[CCHCHCHCH])(Cp)* → Co(Cp)* + cyclo[CCHCHCHCH]*", "values": "as above"}, {"step": "Co(Cp)* → Co(cyclo[CCHCHCHCH])* + H*", "values": "as above"}, {"step": "Co(cyclo[CCHCHCHCH])* → Co* + cyclo[CCHCHCHCH]*", "values": "as above"}, {"step": "cyclo[CCHCHCHCH]* → cyclo[CCCHCHCH]* + H*", "times": "2", "values": "as above"}, {"step": "2 H* → H2*", "times": "2", "values": "as above"}, {"step": "H2* → H2(g)", "times": "2", "values": "as above"}, {"step": "Co* → Co(s)", "values": "as above"}, {"step": "2 CoSi(s) → Co2Si(s) + Si*", "reaction_energy_eV": {"rev-vdW-DF2": 0.94, "r²SCAN+rVV10": 0.9, "optB88-vdW": 0.84, "RPBE": 0.96}}, {"step": "Co(s) + Si* → CoSi(s)", "reaction_energy_eV": {"rev-vdW-DF2": -1.09, "r²SCAN+rVV10": -0.94, "optB88-vdW": -1.0, "RPBE": -1.05}}]}, "by_thermodynamics": {"about": "Each reactant's most favourable overall reaction by itself or with the film, whatever its rate, among the calculated solids and this network's gases, by rev-vdW-DF2's free energy at 300 °C.", "CoCp2": {"reaction": "CoSi(s) + CoCp2(g) → Co2Si(s) + 15/2 C(s) + 5/2 CH4(g)", "electronic energy, and free energy at 200, 300 and 400 °C with each gas at 1 bar, in eV": {"rev-vdW-DF2": [-5.13, -5.8, -5.93, -6.04], "r²SCAN+rVV10": [-5.13, -5.8, -5.93, -6.04], "optB88-vdW": [-5.28, -5.94, -6.07, -6.19], "RPBE": [-4.04, -4.71, -4.84, -4.95]}, "agreement": "The functionals agree on the sign at 300 °C, where they differ by up to 1.23 eV, or 22% of its mean size."}, "SiH3CH3": {"reaction": "SiH3CH3(g) → SiC(s) + 3 H2(g)", "electronic energy, and free energy at 200, 300 and 400 °C with each gas at 1 bar, in eV": {"rev-vdW-DF2": [-0.01, -1.2, -1.38, -1.57], "r²SCAN+rVV10": [0.08, -1.11, -1.29, -1.48], "optB88-vdW": [0.03, -1.17, -1.35, -1.53], "RPBE": [0.6, -0.59, -0.77, -0.96]}, "agreement": "The functionals agree on the sign at 300 °C, where they differ by up to 0.61 eV, or 51% of its mean size."}}, "decomposition_in_the_gas": {"method": "Single points in Gaussian bases in our DFT code, on PBE0-D3(BJ) structures, for the single steps that a search with the learned potential OrbMol-v2 found likeliest. Saddles have transition-state theory's rates, and bonds that break without one a ceiling, from rejoining at every collision. The rates are for 10 Pa of the vapour in 100 Pa of N2, and are forward ones alone, so less is lost where the products rejoin. Surfaces, chains and routes of several steps aren't counted, and can be far faster. Against 5 measured rates of silanes' and aluminium alkyls' eliminations at high pressure, the rates were off by a mean factor of 18.1 in ωB97M-V, 19.8 in PBE0-D3(BJ) and 86.0 in r²SCAN-D4. As free-energy barriers, in ωB97M-V, 8 differences between them of over 0.2 eV (0.68 on average) were 29% off, and 100% had the right sign. So ωB97M-V missed our pass mark (tenfold, with differences under 50% off and 85% right in sign). No transition metal's rate was checked, nor the slowing at low pressure. These rates aren't in the simulation.", "CoCp2": {"fastest_at_400_°C": "CoCp2 → CoCp + Cp", "doubts": ["Some of these results are doubtful; see the notes after them."], "log10 of a ceiling on the calculated channels' forward rate per second at 200, 300 and 400 °C": {"ωB97M-V": [-18.3, -11.6, -6.9], "PBE0-D3(BJ)": [-18.1, -11.4, -6.7], "r²SCAN-D4": [-22.8, -15.3, -10.0], "ωB97M(2)": [-30.3, -21.5, -15.3], "CCSD(T)": [-26.1, -18.1, -12.4]}, "notes_on_the_results": {"doubts": ["ωB97M-V's energy of CoCp2 → CoCp + Cp is 71 kJ/mol below CCSD(T)'s 435 (both electronic), so the main value is unsure.", "The energy of CoCp2 → CoCp + Cp by ωB97M(2) lies 68 kJ/mol outside the other functionals' 361 to 404 (all electronic). Either side may be wrong."]}}, "SiH3CH3": {"fastest_at_400_°C": "SiH3CH3 → SiHCH3 + H2", "doubts": ["This molecule is one of the check's. At 915 °C and high pressure, ωB97M-V's rate for single molecules is 1.8 times too slow."], "log10 of the calculated channels' forward rate per second at 200, 300 and 400 °C": {"ωB97M-V": [-14.1, -9.2, -5.7], "PBE0-D3(BJ)": [-12.9, -8.2, -4.9], "r²SCAN-D4": [-12.6, -7.9, -4.7], "ωB97M(2)": [-15.1, -10.0, -6.4], "CCSD(T)": [-14.6, -9.5, -6.0]}}}}, "simulated_growth": {"about": "Simulated every 25 °C. Growth is the metal's atoms a nm² in the last cycle, and counts from 0.15. It's unlimited, as in chemical vapour deposition, if it's over 30 or if a dose of the precursor by itself still deposits over a quarter as much after 200 to 1,900 s of it, on the shared steps, which lack any traps or routes that this cycle's add. That deposit may then still be changing, by tenfold or more. What one reactant deposits otherwise is named at about that share, and etching is a net loss of the metal. Such rates assume an endless supply of gas. Self-limited growth needn't be saturated, since the cycle may clear the residues that stop a reactant by itself. A window is where growth is self-limited, the metal's share of the deposit is within 9 at.% of the film's, the precursor doesn't go on depositing with its residues, and no foreign solid is named. One is named only if it's favoured at the end of every dose (in unlimited growth, of the precursor's), among the elements and the incomplete set of compounds, nearly all binary, that were calculated. The face also has to hold over one atom a nm² of each of its foreign elements, even if only in whole ligands, so a solid may be favoured within a window too. Of several, the one that gains most for each of its atoms is named, though another may be more stable. All four functionals put every checked deposition from a halide, a carbonyl or RuO4 too far uphill, by about half of its enthalpy's mean size, so a lack of growth, or etching, may be false even where they agree.", "doubt": "Any metal from the precursor by itself grows at this compound face's rates, though it would soon cover the face, so such growth may be false. The precursor's carbon has no sink in the model's main runs, so any that stays shuts the face, and limits the growth by assumption. A lack of deposition by the precursor alone, or a window's upper end, is therefore no sign that it's stable. In the other limit, if its carbon can also become graphite with no barrier, which may be too easy, the precursor alone first goes on depositing at 400 °C in rev-vdW-DF2. Only bare C atoms and chains become graphite, so any other fragments can jam the face, and delay that by over 100 K.", "rev-vdW-DF2": {"outcomes": {"50 to 425 °C": "no growth of CoSi, with solid C favoured", "450 to 650 °C": "self-limited growth, off the film's composition, with solid C favoured"}, "°C": [100, 150, 200, 250, 300, 350, 400], "Co in a cycle": [0, 0, 0, 0, 0, 0, 0.048], "Si in a cycle": [0, 0, 0, 0, 0.0063, 0.0073, 0.096], "Co from the precursor alone, with no sink for its carbon": [0, 0, 0, 0, 0.014, 0, 0], "Co from the precursor alone, if its residues can form solids, and its carbon graphite, with no barrier": [0, 0, 0, 0, 0.018, 0, 2.2], "still_changing_in_the_last_cycle": "300 °C", "C left in broken ligands by its first dose": [9.6, 10, 13, 17, 17, 16, 16], "at_400_°C_where_the_cycles_give_no_growth": {"left_on_each_nm2": {"Si*": 15, "C2*": 3.1, "CHCHCHC*": 1.7, "CHCHC*": 0.47}, "most_limiting_step": "C2H2* → C2H2(g), in the dose and purge of CoCp2. Its barrier on the bare face is 2.07 eV. Made ten times faster both ways, it raises the growth a few cycles later from 0.048 to 0.22, the most of 25 tried that pile up no residue. Over the last 20 of 200 more cycles the mean growth is 0.2 with that haste, and 0.048 without."}}, "r²SCAN+rVV10": {"outcomes": {"50 to 650 °C": "no growth of CoSi, with solid SiC favoured"}, "°C": [100, 150, 200, 250, 300, 350, 400], "Co in a cycle": [0, 0, 0, 0, 0, 0, 0], "Si in a cycle": [0, 0, 0, 0, 0, 0.0079, 0], "Co from the precursor alone, with no sink for its carbon": [0, 0, 0, 0, 0, 0, 0.021], "Co from the precursor alone, if its residues can form solids, and its carbon graphite, with no barrier": [0, 0, 0, 0, 0, 0, 0.018], "still_changing_in_the_last_cycle": "375 °C", "C left in broken ligands by its first dose": [9.5, 9.5, 11, 15, 16, 16, 16], "at_400_°C_where_the_cycles_give_no_growth": {"left_on_each_nm2": {"Si*": 15, "CHCHCHC*": 2.9, "C2*": 1.2, "CHCHC*": 0.46}, "most_limiting_step": "C2H2* → C2H2(g), in the dose and purge of SiH3CH3. Its barrier on the bare face is 2.26 eV. Made ten times faster both ways, it raises the growth a few cycles later from 0.0018 to 0.0034, the most of 23 tried that pile up no residue. Over the last 20 of 200 more cycles the mean growth is 0.005 with that haste, and 0.002 without."}}, "optB88-vdW": {"outcomes": {"50 °C": "no growth of CoSi, with solid SiC favoured", "75 to 375 °C": "no growth of CoSi, with solid C favoured", "400 to 650 °C": "self-limited growth, off the film's composition, with solid C favoured"}, "°C": [100, 150, 200, 250, 300, 350, 400], "Co in a cycle": [0, 0, 0, 0.0065, 0, 0.0055, 0.3], "Si in a cycle": [0, 0, 0, 0.013, 0, 0.011, 0.61], "Co from the precursor alone, with no sink for its carbon": [0, 0, 0, 0, 0.019, 0, 0.022], "Co from the precursor alone, if its residues can form solids, and its carbon graphite, with no barrier": [0, 0, 0, 0, 0.024, 0, 2.7], "still_changing_in_the_last_cycle": "275 °C", "C left in broken ligands by its first dose": [9.3, 8.7, 12, 16, 16, 16, 16], "at_375_°C_where_the_cycles_give_no_growth": {"left_on_each_nm2": {"Si*": 14, "CHCHCHC*": 3.3, "C2*": 0.41, "CHCHC*": 0.37}, "most_limiting_step": "C2H2* → C2H2(g), in the dose and purge of CoCp2. Its barrier on the bare face is 1.93 eV. Made ten times faster both ways, it raises the growth a few cycles later from 0.057 to 0.18, the most of 20 tried that pile up no residue. Over the last 20 of 200 more cycles the mean growth is 0.19 with that haste, and 0.057 without."}}, "RPBE": {"outcomes": {"50 to 650 °C": "no growth of CoSi, with solid C favoured"}, "°C": [100, 150, 200, 250, 300, 350, 400], "Co in a cycle": [0, 0, 0, 0, 0.0078, 0.024, 0.013], "Si in a cycle": [0, 0, 0, 0.0063, 0.016, 0.049, 0.027], "Co from the precursor alone, with no sink for its carbon": [0, 0, 0, 0.0069, 0.0078, 0.009, 0.0097], "Co from the precursor alone, if its residues can form solids, and its carbon graphite, with no barrier": [0, 0, 0, 0.015, 0.018, 0.053, 0.069], "C left in broken ligands by its first dose": [0.073, 0.12, 0.23, 0.34, 0.44, 0.49, 0.55], "at_400_°C_where_the_cycles_give_no_growth": {"left_on_each_nm2": {"Si*": 14, "C2*": 1.0}, "most_limiting_step": "CoCp2* → Co(cyclo[CCHCHCHCH])(Cp)* + H*, in the dose and purge of CoCp2. Its barrier on the bare face is 0.39 eV. Made ten times faster both ways, it raises the growth a few cycles later from 0.013 to 0.13, the most of 18 tried that pile up no residue. Over the last 20 of 200 more cycles the mean growth is 0.13 with that haste, and 0.013 without."}}, "rev-vdW-DF2, if every adsorbate crowds every other": {"50 to 75 °C": "no growth of CoSi, with solid C favoured", "100 to 175 °C": "no growth of CoSi", "200 to 425 °C": "no growth of CoSi, with solid C favoured", "450 to 650 °C": "no growth of CoSi; the precursor by itself deposits more if its residues can form Co3C (which is unstable to its elements at 300 °C, and so stands for an impure film)"}}, "one_simulated_cycle": {"about": "Cycle 35 of rev-vdW-DF2's simulation at 450 °C, on each nm². Only the largest amounts are given.", "doses": [{"dose": "CoCp2", "gases_given_off_less_taken_up": {"C2H2(g)": 0.49, "CoCp2(g)": -0.17, "H2(g)": 0.13}, "left_after_its_purge": {"Si*": 15, "C2*": 6.2, "CHCHCHC*": 0.21, "CHCHC*": 0.17}, "change_in_solids": {"CoSi2(s)": 0.17}}, {"dose": "SiH3CH3", "gases_given_off_less_taken_up": {"H2(g)": 0.73, "C2H2(g)": 0.54, "SiH3CH3(g)": -0.34}, "left_after_its_purge": {"Si*": 15, "C2*": 6.1, "CHCHCHC*": 0.11, "CHCHC*": 0.089}, "change_in_solids": {}}]}, "simulated_window_up_to_400_°C": {"rev-vdW-DF2": "none", "r²SCAN+rVV10": "none", "optB88-vdW": "none", "RPBE": "none", "agreement": "No functional has one.", "rev-vdW-DF2, if every adsorbate crowds every other": "none", "self-limited growth, without the window's other conditions": {"rev-vdW-DF2": "none", "r²SCAN+rVV10": "none", "optB88-vdW": "400 °C", "RPBE": "none"}}}